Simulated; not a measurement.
{"formula": "BiNiIn2S6", "space_group": "P2_1/m", "property": "electric field gradients and quadrupole couplings", "method": {"name": "r²SCAN+rVV10", "program": "our DFT code", "known_error": "In our tests on 74 crystals, none a known magnet or with a U, 83 quadrupole couplings lay typically 10% from the measured ones, but small ones can be far off, and in four salts with nearly degenerate d orbitals Fe's Mössbauer splittings were mostly 1.6 to 3 times too large."}, "notes": ["The gradients are for atoms at rest. Vzz is the tensor's principal value of largest size. A coupling is the size of eQVzz/h, for the isotope's tabulated quadrupole moment Q (Stone, IAEA, INDC(NDS)-0833, 2021, and for Bi arXiv:2503.19488). A site's number counts its element's sites in the structure's order. The gradients are calculated with harder PAW data than usual, which can change the gradients at elements other than Bi by about a tenth.", "Spin–orbit coupling is left out, which can move the gradients at and beside Bi and In. In our tests it moved some heavy elements' by next to nothing, and Bi's in Bi₂Se₃ by over half.", "The gradient at Ni is less sure than the known error says. In our repeats of gradients over 0.3 × 10²¹ V/m² that passed our other checks, our DFT code's and VASP's sizes differed by over a quarter at 17 of 48 sites of Ni and 12 of 44 of Ir, against 4% of all others.", "The gradients are those of the magnetic state, whose order, uneven filling of the orbitals or slight distortion can give a site a gradient or an asymmetry that the structure's symmetry forbids. Where it makes a site's atoms differ, the largest is given. An NQR line leaves out the hyperfine field of that order, which would split it.", "The remaining notes are on the crystal's structure and ground state.", "r²SCAN's large moments can open a gap in a chalcogenide or pnictide of Fe, Co or Ni that is really a metal, as FeSe is, though a real gap may also be over twice as wide.", "r²SCAN+rVV10 can choose the wrong magnetic order, or give one to a crystal that really has none."], "caution": "Some of these results are doubtful; see the notes after them.", "structure": {"cell": {"a": 11.292, "b": 3.79, "c": 12.317, "beta": 115.08}, "sites": [["Bi", "2e", 0.1008, 0.25, 0.3925], ["Ni", "2e", 0.5872, 0.25, 0.893], ["In", "2e", 0.224, 0.25, 0.7743], ["In", "2e", 0.4626, 0.25, 0.3616], ["S", "2e", 0.3221, 0.25, 0.1301], ["S", "2e", 0.4296, 0.25, 0.7134], ["S", "2e", 0.654, 0.25, 0.5756], ["S", "2e", 0.6567, 0.25, 0.0849], ["S", "2e", 0.8676, 0.25, 0.3964], ["S", "2e", 0.9951, 0.25, 0.7742]], "relaxed_in": "r²SCAN+rVV10", "starting_structure": "a calculated one from the Open Quantum Materials Database"}, "values": {"sites": {"Bi": {"Vzz_1e21_V_per_m2": -23.9, "asymmetry": 0.55, "Vzz_axis": "at 46° to its shortest bond (to S)", "isotope": "209Bi", "quadrupole_coupling_size_MHz": 244, "highest_NQR_line_MHz": 39.7}, "Ni": {"Vzz_1e21_V_per_m2": 8.42, "asymmetry": 0.84, "isotope": "61Ni", "quadrupole_coupling_size_MHz": 33.0, "highest_NQR_line_MHz": 18.3}, "In1": {"Vzz_1e21_V_per_m2": 5.28, "asymmetry": 0.03, "isotope": "115In", "quadrupole_coupling_size_MHz": 98.5, "highest_NQR_line_MHz": 16.4}, "In2": {"Vzz_1e21_V_per_m2": -3.86, "asymmetry": 0.63, "isotope": "115In", "quadrupole_coupling_size_MHz": 72.1, "highest_NQR_line_MHz": 11.6}, "S1": {"Vzz_1e21_V_per_m2": -12.1, "asymmetry": 0.86, "isotope": "33S", "quadrupole_coupling_size_MHz": 20.4, "highest_NQR_line_MHz": 11.4}, "S2": {"Vzz_1e21_V_per_m2": 5.08, "asymmetry": 0.59, "isotope": "33S", "quadrupole_coupling_size_MHz": 8.52, "highest_NQR_line_MHz": 4.5}, "S3": {"Vzz_1e21_V_per_m2": 1.1, "asymmetry": 0.35, "isotope": "33S", "quadrupole_coupling_size_MHz": 1.84, "highest_NQR_line_MHz": 0.938}, "S4": {"Vzz_1e21_V_per_m2": -6.37, "asymmetry": 0.21, "isotope": "33S", "quadrupole_coupling_size_MHz": 10.7, "highest_NQR_line_MHz": 5.38}, "S5": {"Vzz_1e21_V_per_m2": 3.41, "asymmetry": 0.31, "isotope": "33S", "quadrupole_coupling_size_MHz": 5.73, "highest_NQR_line_MHz": 2.91}, "S6": {"Vzz_1e21_V_per_m2": -5.59, "asymmetry": 0.02, "isotope": "33S", "quadrupole_coupling_size_MHz": 9.39, "highest_NQR_line_MHz": 4.69}}}, "ground_state": {"method": "r²SCAN+rVV10", "program": "our DFT code", "energy_above_hull_meV_per_atom": 127, "magnetic_order": "antiferromagnetic"}, "notes_on_the_results": {"notes": ["By Löwdin's projections, Bi's p orbital along the axis of Vzz holds 0.78 electrons, and the two across it 0.70 each on average. These counts move charge from anions to cations, so they compare only between sites with like neighbours, and to about 0.03 electron. In our tests an imbalance of under 0.2 electron followed the gradient poorly.", "Where the asymmetry is near 1, Vzz's sign and axis say little.", "The remaining notes are on the crystal's structure and ground state.", "The ground state's band edges weren't searched for again with spin–orbit coupling, so its gap with that may be too wide."]}, "run_times": {"this_property": ["Our DFT code, r²SCAN+rVV10 single point with electric field gradients (40 atoms, 45 k-points, spin-polarised, 800 eV cutoff): 8.8 min on 16 vCPUs (AMD EPYC).", "Our DFT code, r²SCAN+rVV10 single point (40 atoms, 45 k-points, spin-polarised): 2.6 min on 16 vCPUs (AMD EPYC).", "Together these used 3.0 vCPU-hours."]}}